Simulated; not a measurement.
{"formula": "SiO2", "space_group": "P3_221", "property": "a dopant's or impurity's charge states, levels and formation energy", "of": {"defect": "Er on Si's site"}, "series": ["Guests on Si's site in SiO2 (P3_221)", "Er on Si's site in different crystals"], "results": {"r²SCAN": {"method": {"name": "r²SCAN supercell at one k-point, searched from several starting structures in PBEsol, corrected for its size, and set against HSE06's band edges, with the 4f electrons of Er held in the core, as many as Er³⁺ has", "program": "VASP 6.6.1 for the supercells and the alignment of the band edges, and our DFT code for the host's permittivities, gap in HSE06 and competing phases, with our own scripts for the search, the relaxations and the size correction", "known_error": "As it's run here, 23 levels of single acceptors were 0.20 eV from measured ones on average, or 48% of their mean depth, and mostly too deep. It gave no value for 1 more, which may be the harder ones. The tests of the method as it's run here weren't blind: the calculation, and our rules for which values count, were refined after results on those cases had been seen, though nothing was fitted to them. With earlier builds and no larger supercell, a blind test missed our pass mark on 15 acceptors, whose depths were 0.20 eV from measured ones on average (75% of the mean depth), and mostly too large. Any level at which the 4f shell of Er gains or loses an electron is missing, and so is any charge that needs one. Localised holes have come out as much as 0.8 eV too deep, which for Zn in Ga₂O₃ was 108% of the measured depth. Formation energies were checked only for 8 interstitial 3d metals in Si, and were 0.43 eV (16%) from measured ones on average, and mostly too low.", "formation_energies": "They are VASP's, all raised by 0.25 eV, which is our DFT code's difference from it on single points at a charge of −1, each with its own elements. That is because VASP's PAW files here are lighter."}, "values": {"host_band_gap_in_HSE06_eV": 7.79, "stable_charges": null, "transition_levels": [{"charges": "+2/+1", "above_valence_band_eV": null, "below_conduction_band_eV": null}, {"charges": "+1/0", "above_valence_band_eV": null, "below_conduction_band_eV": null}, {"charges": "0/-1", "rests_on": "the carrier's orbital in the distorted cell without it, which avoids self-interaction", "above_valence_band_eV": 2.54, "below_conduction_band_eV": 5.26, "kind": "hole localised at the defect"}], "formation_energy_with_fermi_level_at_valence_band_top_eV": {"+2": null, "+1": null, "0": 3.98, "-1": 6.51}, "formation_energy_with_fermi_level_in_mid_gap_eV": 2.61, "growth_for_these_energies": {"favours_the_defect": "most", "chemical_potentials_from_elements_at_0_K_eV": {"Er": -8.44, "Si": -6.86}, "in_equilibrium_with": ["O₂ gas at 1000 K and 1 bar", "solid Er₂Si₂O₇ from the Materials Project"]}, "unpaired_electrons_outside_4f_shells": {"+2": 1, "+1": 0, "0": 1, "-1": 0}, "capture_of_a_carrier": {"charge_before": 0, "captures": "electron", "zero_phonon_line_eV": 5.26, "relaxation_energy_eV": 1.31, "mean_phonon_energy_meV": 83, "huang_rhys_factor": 15.8, "classical_barrier_to_nonradiative_capture_eV": 2.97, "emission_peak_if_radiative_eV": 3.95, "emission_width_at_300_K_eV": 0.81}}, "bader_charges": {"method": "Bader's partition of r²SCAN's density in our DFT code, on VASP's structures and spins, in units of e. They are usually much smaller than formal charges.", "by_the_cell's_charge": {"+2": {"guest": 2.28, "atom_that_it_replaces": 3.37, "nearest_neighbours": [{"element": "O", "count": 6, "mean_charge": -1.39, "in_the_perfect_crystal": -1.68}]}, "−1": {"guest": 2.19, "atom_that_it_replaces": 3.37, "nearest_neighbours": [{"element": "O", "count": 4, "mean_charge": -1.57, "in_the_perfect_crystal": -1.68}]}}}, "second_code": {"method": "Our DFT code repeated the stable states in r²SCAN as single points on VASP's structures and spins, with its own PAW files and its own energies of the elements. It then searched each for a lower electronic state, with the spin free and the atoms held. The structures, the band edges, any change in a larger supercell and any hydrogen-like estimate are taken from the first calculation, so those aren't checked. For a localised carrier only the closed shell at its structure was repeated, since its energy is taken from that.", "levels_above_valence_band": {"(0/−1)": {"VASP_eV": 2.54, "dft_eV": 2.5, "difference_as_percent_of_the_gap": -0.4}}, "formation_energy_from_the_elements_in_mid_gap": {"VASP_eV": 0.78, "dft_eV": 1.03, "difference_as_percent": 32.0}, "search_by_charge": {"+2": "It found no state more than 0.05 eV lower.", "−1": "It found no state more than 0.05 eV lower."}}}, "HSE06": {"method": {"name": "HSE06 supercell at one k-point, with the atoms relaxed from where r²SCAN left them after a search in PBEsol, and also from where the other hybrid did, and corrected for its size, with the 4f electrons of Er held in the core, as many as Er³⁺ has", "program": "Our DFT code, after the semilocal runs in VASP 6.6.1, with our own scripts for the search, the relaxations and the size correction", "known_error": "As it's run here, 22 levels of single acceptors were 0.12 eV from measured ones on average, or 29% of their mean depth. It gave no value for 2 more, which may be the harder ones. The tests of the method as it's run here weren't blind: the calculation, and our rules for which values count, were refined after results on those cases had been seen, though nothing was fitted to them. Any level at which the 4f shell of Er gains or loses an electron is missing, and so is any charge that needs one. It usually binds a localised hole less deeply than the study in r²SCAN does."}, "values": {"host_band_gap_eV": 7.82, "stable_charges": null, "transition_levels": [{"charges": "+3/+1", "above_valence_band_eV": null, "below_conduction_band_eV": null}, {"charges": "+1/-1", "above_valence_band_eV": null, "below_conduction_band_eV": null}]}}, "DD-RSH-CAM": {"method": {"name": "DD-RSH-CAM supercell at one k-point, with the atoms relaxed from where r²SCAN left them after a search in PBEsol, and corrected for its size, with the 4f electrons of Er held in the core, as many as Er³⁺ has", "program": "Our DFT code, after the semilocal runs in VASP 6.6.1, with our own scripts for the search, the relaxations and the size correction", "known_error": "As it's run here, 20 levels of single acceptors were 0.53 eV from measured ones on average, or 122% of their mean depth, and mostly too deep. We count that as a miss. It gave no value for 4 more, which may be the harder ones. The tests of the method as it's run here weren't blind: the calculation, and our rules for which values count, were refined after results on those cases had been seen, though nothing was fitted to them. Any level at which the 4f shell of Er gains or loses an electron is missing, and so is any charge that needs one. Localised holes have come out over 1 eV too deep, which for Li in MgO is over 150% of the measured depth."}, "values": {"stable_charges": null, "transition_levels": null}}}, "agreement": "This defect has settled charges or levels only in r²SCAN, so no other functional confirms them.", "formation_energy_from_the_elements_in_mid_gap": {"about": "The guest comes from its element at 0 K, and any atom that it replaces returns to its own, so no compound limits their chemical potentials. The Fermi level is in the middle of HSE06's gap, and each method has its own lowest charge there. The elements have r²SCAN's structures and magnetic orders in each method, but for weak moments and moves worth under 0.05 eV, and any change that r²SCAN found in a larger supercell is added in each. Unless it's noted otherwise, the r²SCAN and rev-vdW-DF2 values are VASP's, shifted by our DFT code's difference from it on single points in r²SCAN. The HSE06 value comes from the same code and supercells as its levels, with no dispersion forces. The rev-vdW-DF2 value comes from single points in VASP on r²SCAN's structures and spins, at each charge within 0.5 eV of the lowest in r²SCAN. HSE06's and rev-vdW-DF2's formation energies haven't been checked against measurements. The shift of VASP's values is 0.25 eV upwards. The 4f electrons of Er are held in the core, in the metal too, which may move all these values alike by some tenths of an eV.", "r²SCAN": {"program": "VASP, shifted towards our DFT code", "charge": -1, "energy_eV": 1.03}, "HSE06": {"program": "our DFT code", "charge": -1, "energy_eV": 1.24, "by_charge_with_fermi_level_at_valence_band_top_eV": {"−1": 5.15}}, "rev-vdW-DF2": {"program": "VASP, shifted towards our DFT code", "charge": -1, "energy_eV": 0.84}, "agreement": {"on_the_sign": "they agree", "spread_eV": 0.4, "spread_as_percent_of_the_mean_size": 39}}, "explaining_quantities": {"about": "These are for the first supercell, and the charges that came out stable, except those whose energy is only an estimate. Each functional relaxes from the last one's structure, and stops once it's predicted to gain under 8 meV more (16 in r²SCAN, after its first step), so distances may be a few hundredths of an Å off its own minimum, or still the last one's. One k-point can split bonds that should be equal, by as much as 6% for a soft centre in a narrow gap, and so a splitting of that size doesn't show a real distortion. A guest's move off its site may be false too. Orbitals are Kohn–Sham ones at the supercell's one k-point, which misses the band edges, and count from that functional's own valence-band top with no correction for the cell's charge, so they aren't transition levels. The nearest atoms needn't all be bonded.", "host_band_edges_on_r²SCAN's_structure_with_the_mean_potentials_aligned": {"r²SCAN": {"valence_band_top_eV": 0.0, "conduction_band_bottom_eV": 6.6}, "HSE06": {"valence_band_top_eV": -0.89, "conduction_band_bottom_eV": 6.9}}, "host_static_permittivity_in_r²SCAN_principal_values": [4.4, 4.4, 4.6], "r²SCAN": {"moments_and_shares": "within VASP's atomic spheres", "nearest_atoms_of_the_replaced_atom_Å": {"O": [1.61, 1.61, 1.62, 1.62]}, "by_charge": {"+2": {"is_settled": false, "nearest_atoms_Å": {"O": [2.1, 2.14, 2.32, 2.4, 2.5, 2.52, 2.57, 2.61]}, "guest_off_its_site_Å": 1.69, "largest_move_of_a_host_atom_Å": 1.59, "the_cell's_moment_μB": 1, "moment_on_the_guest_μB": -0.04, "highest_filled_orbital": {"eV": 0.16, "percent_on_the_guest": 4}, "lowest_empty_orbital": {"eV": 0.6, "percent_on_the_guest": 1}}, "0": {"is_settled": false, "nearest_atoms_Å": {"O": [2.01, 2.03, 2.04, 2.2]}, "guest_off_its_site_Å": 0.24, "largest_move_of_a_host_atom_Å": 0.75, "percent_of_the_trapped_carrier_on_the_guest": 5}, "-1": {"is_settled": false, "nearest_atoms_Å": {"O": [2.06, 2.06, 2.08, 2.08]}, "guest_off_its_site_Å": 0.24, "largest_move_of_a_host_atom_Å": 0.64, "the_cell's_moment_μB": 0, "highest_filled_orbital": {"eV": 0.72, "percent_on_the_guest": 1}, "lowest_empty_orbital": {"eV": 7.15, "percent_on_the_guest": 3}}}}, "HSE06": {"moments_and_shares": "Hirshfeld's and Voronoi's, in our DFT code", "nearest_atoms_of_the_replaced_atom_Å": {"O": [1.61, 1.61, 1.61, 1.61]}, "by_charge": {"+3": {"is_settled": false, "nearest_atoms_Å": {"O": [2.03, 2.31, 2.36, 2.44, 2.44, 2.54]}, "guest_off_its_site_Å": 2.01, "largest_move_of_a_host_atom_Å": 2.64, "the_cell's_moment_μB": 0, "highest_filled_orbital": {"eV": 0.51, "percent_on_the_guest": 1}, "lowest_empty_orbital": {"eV": 6.48, "percent_on_the_guest": 2}}, "+1": {"is_settled": false, "nearest_atoms_Å": {"O": [2.06, 2.07, 2.34, 2.46, 2.55]}, "guest_off_its_site_Å": 1.58, "largest_move_of_a_host_atom_Å": 1.47, "the_cell's_moment_μB": 0, "highest_filled_orbital": {"eV": 0.64, "percent_on_the_guest": 1}, "lowest_empty_orbital": {"eV": 6.59, "percent_on_the_guest": 4}}, "-1": {"is_settled": false, "nearest_atoms_Å": {"O": [2.06, 2.06, 2.07, 2.08]}, "guest_off_its_site_Å": 0.24, "largest_move_of_a_host_atom_Å": 0.64, "the_cell's_moment_μB": 0, "highest_filled_orbital": {"eV": 0.72, "percent_on_the_guest": 1}, "lowest_empty_orbital": {"eV": 8.36, "percent_on_the_guest": 1}}}}}, "structure": {"host": {"relaxed_in": "r²SCAN", "relaxed_by": "our DFT code", "cell": {"a": 4.92, "c": 5.416}, "sites": [["Si", "3a", 0.4689, 0, "2/3"], ["O", "6c", 0.1439, 0.7308, 0.5489]], "starting_structure": "a measured one from the Crystallography Open Database"}, "defect_in_r²SCAN": {"supercell_vectors_Å": [[-4.92, -8.521, 0.0], [-9.839, 0.0, 0.0], [0.0, 0.0, -10.832]], "the_16_nearest_atoms_from_the_guest_by_charge_Å": {"+2, not settled": [["O", 1.94, 0.41, -0.7], ["O", 0.94, 0.17, 1.91], ["O", 1.07, -2.05, 0.28], ["O", -2.29, 0.62, -0.38], ["O", -0.52, 1.61, -1.84], ["O", -0.53, -1.76, -1.72], ["O", -1.92, -1.02, 1.36], ["O", 0.0, 2.37, 1.11], ["Si", 0.69, 1.69, 2.47], ["Si", -2.06, 1.95, -1.33], ["Si", 0.65, -2.82, -1.19], ["O", 2.49, -2.02, 0.65], ["Si", -3.22, -0.3, 0.63], ["Si", 2.86, 1.64, -1.24], ["Si", 0.51, 2.07, -3.08], ["O", -1.99, 3.23, -0.37]], "0, not settled": [["O", -1.08, 1.61, 0.55], ["O", 1.25, -0.41, 1.55], ["O", 1.16, 0.49, -1.6], ["O", -1.3, -1.54, -0.89], ["Si", 1.77, -1.86, 1.9], ["Si", -0.88, 2.58, 1.78], ["Si", 1.7, 1.92, -2.02], ["O", -1.62, -1.86, 2.19], ["O", 1.68, -2.81, 0.55], ["O", 1.69, 2.92, -0.72], ["Si", -0.9, -2.6, -2.1], ["O", -1.71, 1.92, -2.42], ["O", 0.65, 2.64, 2.33], ["O", 0.64, -2.54, -2.53], ["O", -3.64, -0.7, 1.03], ["O", -3.66, 0.77, -1.16]], "-1, not settled": [["O", -1.17, -1.57, -0.65], ["O", -1.16, 1.58, 0.63], ["O", 1.24, 0.45, -1.61], ["O", 1.24, -0.43, 1.61], ["Si", 1.77, -1.88, 1.95], ["Si", 1.76, 1.89, -1.95], ["Si", -0.88, -2.52, -1.86], ["Si", -0.88, 2.53, 1.85], ["O", 1.73, -2.84, 0.62], ["O", 1.73, 2.86, -0.63], ["O", -1.65, -1.89, 2.32], ["O", -1.65, 1.91, -2.33], ["O", 0.66, -2.56, -2.39], ["O", 0.66, 2.57, 2.39], ["O", -3.64, -0.73, 1.1], ["O", -3.63, 0.75, -1.1]]}}}, "notes": {"on all the methods": ["Charges from +3 to −1 were calculated, in a supercell of 72 atoms whose images lie 9.8 Å apart. There, at one mean-value k-point, away from Γ, VASP relaxed 77 defect structures with PBEsol, and then, with r²SCAN, the best at each charge that the defect held. A relaxation stops, often at its first step in the second functional, once it is predicted to gain under 4 meV more in the first or 8 meV in the second (16 after its first step), and that gain is counted. One that runs out of steps may have up to 50 meV left. The size correction (after Kumagai and Oba) uses a static permittivity of 4.4 to 4.6 by axis. Of the structures in PBEsol, 36 began from random distortions, at charges of +2, +1 and −1. Where PBEsol left other forms near the best there, the lowest few were relaxed in r²SCAN too. Last, six in PBEsol began from the best structure of a nearby charge. That stage, with its finds carried to nearby charges, lowered the first supercell's own state by 0.64 eV at +2 and 0.08 eV at +1.", "With r²SCAN, VASP also ran the states that are stable or nearly so in a larger supercell, of 162 atoms whose images lie 13.8 Å apart, but not every run there finished and came to rest. So they all keep the first cell's energies.", "Every value leaves out spin–orbit coupling, which in r²SCAN hardly changes the host's gap.", "The host was relaxed with its symmetry kept. On a coarser k-mesh that both codes took, VASP's gap with the supercell's PAW files differs from our DFT code's in HSE06 by −0.005 eV (−0.1%), and in DD-RSH-CAM by −0.001 eV (+0.0%).", "DD-RSH-CAM's share of exact exchange comes from the electronic permittivity in r²SCAN, and wasn't made self-consistent. Fitted to the screening in the random-phase approximation on r²SCAN's bands, its inverse range is 1.42 Å⁻¹.", "The search can still miss a lower structure. In 91 settled defects of a random sample, twelve further random starting structures at each charge that they held lowered the least energy at some Fermi level by over 0.1 eV in 11, in r²SCAN's first supercell. The median of those falls was 0.4 eV (17% of the gap), and the largest 1.9 eV. Counting unstable charges too, 27 of 424 states fell by over 0.1 eV. This record's values include no such further random structures.", "At a charge of +1, the stage with random starts replaced the search's earlier state, for a gain of under 0.5 eV. That earlier state didn't go on to any larger supercell or hybrid, where it could be the lower. ", "To scale any error here, 0.1 eV is 1.3% of this crystal's gap in HSE06. The tests and other runs of ours that the methods' notes cite mostly used earlier builds of the programs."], "on r²SCAN": ["Aligned by the mean electrostatic potential, HSE06's valence-band top lies 0.89 eV below r²SCAN's, and its conduction-band bottom 0.30 eV above r²SCAN's, whose gap is 6.60 eV with the supercell's settings. Unless it is said below, a deep level stays put while those edges move, so its depth changes by that edge's shift.", "At the level (0/−1) the hole is localised on a single O (one with 1 Er and 1 Si neighbours). Its energy is taken from the orbital that it empties, in the distorted cell with that orbital filled, since r²SCAN would spread it out, and moves with the valence-band top from r²SCAN to HSE06.", "At a charge of −1, it has 4 O at 2.07 Å, where Si had 4 O at 1.61 Å. At a charge of +2, with one unpaired electron and 73% of the atoms' spin on two O, it has 6 O at 2.10 to 2.52 Å, where Si had 4 O at 1.61 Å (of which 1 O is now 3.27 Å away), and lies 1.7 Å off the site, and 2 O atoms have moved 1.2 to 1.6 Å off their sites, and two O have formed a bond of 1.48 Å. At a charge of 0 the defect has the localised hole. 78% of its orbital is on one O, with 13% in all on two more O nearby. The first O's bond to Si, of 1.57 Å, lengthens by 0.08 Å, and its bond to Er, of 2.06 Å, lengthens by 0.14 Å. The O moves 0.19 Å relative to those neighbours.", "At a charge of +1 it or the atoms near it can rearrange, but the best such structure that was found misses being stable by 0.21 eV where it comes nearest: it has 3 O at 1.99 to 2.29 Å, where Si had 4 O at 1.61 Å (of which 1 O is now 2.55 Å away), and lies 1.5 Å off the site, and 2 O atoms have moved 0.9 to 1.1 Å off their sites, and two O have formed a bond of 1.50 Å.", "At a charge of 0 the defect can capture an electron from the conduction-band bottom, which frees 5.26 eV. The atoms then move, by 2.3 amu^½ Å in mass-weighted distance, and give 1.31 eV to phonons, so the emission peaks at 3.95 eV. Of that relaxation, 0.39 eV is the correction for the cell's size, mostly for the ions' polarisation beyond it. The motion and its forces are only those within the cell. By the forces that set off that motion, the phonons' mean energy is 83 meV, and so the Huang–Rhys factor is 16. That makes the band 0.78 eV wide at half its height in the cold, and 0.81 eV at 300 K. The two states' parabolas cross 3.0 eV up, which is the classical barrier to capture without light. Any error in HSE06's gap passes into these energies. Stiff modes rule the phonons' mean energy, so the Huang–Rhys factor is a lower bound. This isn't the light of a transition within Er's own d or f shells, which wasn't calculated. In our tests of an earlier version of this method in GaN, emission peaks were 0.15 to 0.9 eV too low, or 4 to 26% of its gap.", "At a charge of +1 and 0 at least one starting structure didn't settle, or moved atoms too far out for this cell, and is left out. The 4f electrons of Er are held in the core, so any band edge, level or trapping that they would bring is left out. At a charge of +2 even the tetrahedra far from the defect turn, though they keep their bonds, so the energy there depends more than usual on the cell's size.", "At a charge of +3 or +2 the atoms that have moved form a chain of bonds from the defect to its own image, and that structure has no energy from a larger supercell. In r²SCAN, 58 other states with such a chain rose in one by a median of 0.4 eV (6% of the gap) more than is usual for their crystal and charge, so the energy and levels at that charge aren't settled. The closed shell at a charge of +1 came out unstable beside a stable open one, from whose structure it may not have been started. So a lower form or spin of it may have been missed, and its energy and levels aren't settled. By this method a hole also traps itself in the perfect crystal, by 0.68 eV, so no more than the rest of its depth binds it to the defect.", "These numbers aren't settled, and are only for information. The charges that came out stable are +2, 0 and −1. With the Fermi level at the valence-band top, the formation energy came out at 4.34 eV at a charge of +3, 2.63 eV at +2 and 3.51 eV at +1. Counted from the valence-band top, the runs put the level (+2/0) at 0.67 eV.", "O₂ is taken as no richer than at 1000 K and 1 bar, and all else is at 0 K. With the Fermi level less than 1.28 eV below the conduction-band bottom its energy is below zero, so it would form until it had pushed the Fermi level back.", "The supercell's shape and volume were held, and the strain around this Er reaches its images, so the formation energies may be too high or too low.", "HSE06 often makes so wide a gap too narrow, by a few tenths of an eV or, in the widest, by over 2 eV, so levels may lie further from one edge or both than is given, and one just inside the true gap may be missed. The edges' error also passes into the formation energies of charged states, and of those with a shallow or localised carrier.", "At a charge of +2, some of the holes are in a bond between the host's own O atoms. In r²SCAN the lowest such bond that we found in the perfect crystal, calculated likewise, has its own level (+2/0) 1.00 eV below the valence-band top.", "The chemical potentials rest on energies at 0 K in r²SCAN, by our DFT code, of the elements, the host and any competing phases, each relaxed within its symmetry and searched for lower magnetic states in small cells. Those phases were picked from lists of known and predicted crystals by earlier calculations and learned potentials' estimates, so one may have been missed. Unmeasured cells that seem to be only the host with a little of the guest weren't counted.", "In our DFT code's runs too the 4f electrons of Er were held in the core, which can put a potential that is counted from the metal some tenths of an eV off.", "Between the charges +2 and −1 this Er's Bader charge changes by only 0.09 e, so the carriers that make that difference probably lie mostly on the host's atoms.", "Only the nearest neighbours are listed, so longer bonds may be left out."], "on HSE06": ["Our DFT code then relaxed the perfect cell and nine of the defect's structures in HSE06, on the same lattice. The perfect cell's atoms moved by up to 0.02 Å, which gained 0.04 eV, and the defect's structures were given the same moves beforehand. The valence-band top and the gap of 7.82 eV are HSE06's by our DFT code for the crystal's own cell, whose atoms were relaxed likewise, but on a k-mesh and with its symmetry kept. That widened the gap by 0.03 eV.", "The study in r²SCAN has these doubts. At a charge of +3 or +2 the atoms that have moved form a chain of bonds from the defect to its own image, and that structure has no energy from a larger supercell. In r²SCAN, 58 other states with such a chain rose in one by a median of 0.4 eV (6% of the gap) more than is usual for their crystal and charge, so the energy and levels at that charge aren't settled. The closed shell at a charge of +1 came out unstable beside a stable open one, from whose structure it may not have been started. So a lower form or spin of it may have been missed, and its energy and levels aren't settled. By this method a hole also traps itself in the perfect crystal, by 0.68 eV, so no more than the rest of its depth binds it to the defect. The hybrid started only from its structures and what those became in the other hybrid, so a level beside a charge of +2 and +1 isn't settled here either.", "At each structure's end our DFT code searched for a lower electronic state, with the net spin free. The atoms were held in that search, so it can miss a state that is lower only once they have moved. For the states that count it found none more than 0.03 eV lower.", "At a charge of +2 the defect was also relaxed from the structure and spin that it has in DD-RSH-CAM, which gave no clearly lower state that it holds tightly. At a charge of +1 the defect was also relaxed from the structure and spin that it has in DD-RSH-CAM, which gave the state that counts, whose gain on relaxing is from there.", "As the Fermi level rises through the gap, the defect's charge seems to go from +3 to +1, then −1. (+3/+1) isn't settled, and came out 0.69 eV above the valence-band top and 7.13 eV below the conduction-band bottom. It takes more than one electron at once (negative U), and there the charge +2 lies 0.44 eV higher. (+1/−1) isn't settled, and came out 1.78 eV above the valence-band top and 6.05 eV below the conduction-band bottom. It takes more than one electron at once (negative U), and there the charge 0 lies 0.31 eV higher.", "Counting from the valence-band top, the study from r²SCAN's energies, in HSE06's gap of 7.79 eV on r²SCAN's structure, has (+2/0) unsettled at 0.67 eV; (0/−1) at 2.54 eV. That study's energy at a charge of 0 isn't plain r²SCAN's, whose self-interaction tends to spread a carrier. The trapped hole's energy is taken from its orbital, as calculated in the same structure without that carrier. Not all of that study's levels are settled.", "At a charge of −1, it has 4 O at 2.07 Å, where Si had 4 O at 1.61 Å. At a charge of +1, it has 4 O at 2.06 to 2.46 Å, where Si had 4 O at 1.61 Å (of which 1 O is now 3.14 Å away), and lies 1.6 Å off the site, and one O atom has moved 1.5 Å off its site, and two O have formed a bond of 1.45 Å. At a charge of +3, it has 5 O at 2.03 to 2.44 Å, where Si had 4 O at 1.61 Å (of which 1 O is now 2.54 Å away), and lies 2.0 Å off the site, and one O atom has moved 2.6 Å off its site, and two O have formed a bond of 1.44 Å.", "The defect's own relaxation in HSE06 gained 2.59 eV at +3, 0.16 eV at +2, 0.57 eV at +1, 0.03 eV at 0 and 0.01 eV at −1. With self-interaction taken out, the study in r²SCAN traps a hole 2.54 eV from the valence-band top, at a charge of 0. Methods can differ by half an eV or more on such a carrier, even on one structure.", "The following capture's numbers are only for information, and aren't settled, since one of its two states isn't counted as stable. At a charge of 0 the defect can capture an electron from the conduction-band bottom, which frees 6.35 eV. The atoms then move, by 2.4 amu^½ Å in mass-weighted distance, and give 1.42 eV to phonons, so the emission peaks at 4.94 eV. Of that relaxation, 0.38 eV is the correction for the cell's size, mostly for the ions' polarisation beyond it. The motion and its forces are only those within the cell. By the forces that set off that motion, the phonons' mean energy is 83 meV, and so the Huang–Rhys factor is 17. That makes the band 0.81 eV wide at half its height in the cold, and 0.84 eV at 300 K. The two states' parabolas cross 4.3 eV up, which is the classical barrier to capture without light. Any error in HSE06's gap passes into these energies. This capture is at the level (0/−1), 1.47 eV above the valence-band top and 6.35 eV below the conduction-band bottom. That isn't among the levels above, since the state at a charge of 0 misses being stable by 0.31 eV where it comes nearest. In that state, with one unpaired electron and 77% of the atoms' spin on one O, it has 4 O at 2.02 to 2.23 Å, where Si had 4 O at 1.61 Å, and one O atom has moved 0.8 Å away from the defect's site.", "At a charge of +1 and 0 at least one starting structure didn't settle, or moved atoms too far out for this cell, and is left out. The 4f electrons of Er are held in the core, so any band edge, level or trapping that they would bring is left out. At a charge of +3 and +1 even the tetrahedra far from the defect turn, though they keep their bonds, so the energy there depends more than usual on the cell's size.", "HSE06 often makes so wide a gap too narrow, by a few tenths of an eV or, in the widest, by over 2 eV, so levels may lie further from one edge or both than is given, and one just inside the true gap may be missed.", "At a charge of +3, some of the holes are in a bond between the host's own O atoms. In HSE06 the lowest such bond that we found in the perfect crystal, calculated likewise, has its own level (+2/0) 0.93 eV below the valence-band top. The perfect crystal wasn't tried with several such bonds, which may attract each other, so a level at which a second one forms may still be the host's.", "At a charge of +3 it has moved so far that it is really an interstitial beside a vacancy.", "This Er has no valence electron left to give once the defect's charge is −1, so at +1 and +3 the further holes are on the host's atoms.", "Only the nearest neighbours are listed, so longer bonds may be left out."], "on DD-RSH-CAM": ["Our DFT code then relaxed the perfect cell and seven of the defect's structures in DD-RSH-CAM, on the same lattice. The perfect cell's atoms moved by up to 0.10 Å, which gained 1.10 eV, and the defect's structures were given the same moves beforehand. The valence-band top and the gap of 10.96 eV are DD-RSH-CAM's by our DFT code for the crystal's own cell, whose atoms were relaxed likewise, but on a k-mesh and with its symmetry kept. That widened the gap by 0.13 eV. DD-RSH-CAM's share of exact exchange falls from 100% at short range to 42% at long range, which is the inverse of the crystal's electronic permittivity, and is half way between at 0.3 Å.", "At each structure's end our DFT code searched for a lower electronic state, with the net spin free. The atoms were held in that search, so it can miss a state that is lower only once they have moved. For the states that count it found none more than 0.03 eV lower.", "Its levels in DD-RSH-CAM aren't settled, since not every run finished soundly.", "Counting from the valence-band top, the study from r²SCAN's energies, in HSE06's gap of 7.8 eV, has (+2/0) unsettled at 0.67 eV; (0/−1) at 2.54 eV. That puts (0/−1) 5.26 eV below HSE06's conduction-band bottom. That study's energy at a charge of 0 isn't plain r²SCAN's, whose self-interaction tends to spread a carrier. The trapped hole's energy is taken from its orbital, as calculated in the same structure without that carrier. Not all of that study's levels are settled.", "These further numbers aren't settled. A state at a charge of +3 isn't counted, since our DFT code's search led to an electronic state 0.63 eV lower, for which there is no sound result. If it is counted, then by DD-RSH-CAM's own states, at +3, +2, +1, 0 and −1, (+3/+2) lies 0.53 eV above the valence-band top, (+2/+1) lies 2.51 eV above the valence-band top, the metastable (0/−1) lies 3.70 eV above the valence-band top and (+1/−1) lies 3.77 eV above the valence-band top."]}, "run_times": ["HSE06 single point, with a search for lower states, in our DFT code (72 atoms): 142 s on 8 vCPUs (AMD EPYC).", "HSE06 relaxation, with a search for lower states, in our DFT code, 3 runs (72 atoms): 133 to 1,733 s each on 8 vCPUs (AMD EPYC, Intel Xeon).", "HSE06 band edges of the host in our DFT code (9 atoms): 10 s on 16 vCPUs (AMD EPYC).", "HSE06 relaxation of the host's own cell in our DFT code (9 atoms): 19 s on 8 vCPUs (AMD EPYC).", "HSE06 band edges of the host in our DFT code (9 atoms): 29 s on 8 vCPUs (Intel Xeon).", "HSE06 relaxation, with a search for lower states, in our DFT code, 8 runs (72 atoms): 18 to 41 s each on one H200.", "DD-RSH-CAM single point, with a search for lower states, in our DFT code (72 atoms): 212 s on 8 vCPUs (AMD EPYC).", "DD-RSH-CAM relaxation, with a search for lower states, in our DFT code, 2 runs (72 atoms): 233 to 1,823 s each on 8 vCPUs (AMD EPYC, Intel Xeon).", "DD-RSH-CAM band edges of the host in our DFT code (9 atoms): 22 s on 16 vCPUs (AMD EPYC).", "DD-RSH-CAM relaxation of the host's own cell in our DFT code (9 atoms): 56 s on 8 vCPUs (AMD EPYC).", "DD-RSH-CAM band edges of the host in our DFT code (9 atoms): 30 s on 8 vCPUs (AMD EPYC).", "DD-RSH-CAM relaxation, with a search for lower states, in our DFT code, 7 runs (72 atoms): 19 to 70 s each on one H200.", "HSE06 single point, with a search for lower states, in our DFT code (72 atoms): 9 s on one H200.", "HSE06 single point of a reference in our DFT code, 2 runs (2 atoms): 11 to 30 s each on 8 vCPUs (AMD EPYC).", "r²SCAN single point, with a search for lower states, in our DFT code, 4 runs (72 atoms): 26 to 106 s each on 8 vCPUs (AMD EPYC, Intel Xeon).", "r²SCAN single point of a reference in our DFT code, 2 runs (2 atoms): 3 to 5 s each on 8 vCPUs (AMD EPYC)."]}